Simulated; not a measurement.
{"formula": "HfZrPdZn", "space_group": "P4mm", "property": "relaxed structure and formation energy", "method": {"name": "r²SCAN", "program": "dft", "known_error": "On alloys and other crystals with few anions or none in our tests, it missed measured formation enthalpies by 0.05 eV per atom and volumes by 1.5% on average. Its competing phases and elements may have used any of our builds. Put on one zero, their energies agreed within 0.13 meV per atom in nine of ten, but about one magnetic run in fifty ended in another state."}, "notes": ["A learned potential took the relaxation's first steps, and DFT finished it. No distortion of lower symmetry was looked for, except any that an order of spins or orbitals brings, so the crystal may be unstable against one.", "The values with spin–orbit coupling rest on a further run, with no atom moved and the spins started along c. All the others leave it out.", "The hull is built from a list of measured and predicted phases of these elements, in the same method. Most of those were relaxed by a learned potential and then loosely by DFT, which in a few left the potential's cell as it was.", "In our tests the cohesive energies of 22 transition metals missed by 0.4 eV per atom on average, and a compound carries its elements' errors in proportion.", "The states at the Fermi level are averaged over about 0.1 eV.", "Our list of phases has no other structure of this formula, so none was compared."], "caution": "Some of these results are doubtful; see the notes after them.", "structure": {"cell": {"a": 3.356, "c": 6.482}, "sites": [["Hf", "1a", 0, 0, 0], ["Zr", "1a", 0, 0, 0.497], ["Pd", "1b", 0.5, 0.5, 0.7766], ["Zn", "1b", 0.5, 0.5, 0.2425]], "relaxed_in": "r²SCAN", "before_relaxation": {"source": "a calculated one from the Alexandria database", "space_group": "P4mm", "cell": {"a": 3.376, "c": 6.499}, "sites": [["Hf", "1a", 0, 0, 0], ["Zr", "1a", 0, 0, 0.4967], ["Pd", "1b", 0.5, 0.5, 0.7743], ["Zn", "1b", 0.5, 0.5, 0.2431]]}}, "values": {"formation_energy_eV_per_atom": -0.43, "energy_above_hull_meV_per_atom": 73, "cohesive_energy_eV_per_atom": 4.84, "band_gap_eV": 0.0, "states_at_fermi_level_per_eV_per_atom": 0.7, "unenhanced_sommerfeld_coefficient_mJ_per_K2_per_mol_of_atoms": 1.64, "density_g_per_cm3": 10.04, "volume_Å3_per_atom": 18.26, "magnetic_order": "antiferromagnetic", "kind_of_order_is_decided_in_this_method": false, "net_moment_μB_per_formula_unit": 0.0, "formation_energy_with_spin_orbit_eV_per_atom": -0.431, "band_gap_with_spin_orbit_eV": 0.0, "states_at_fermi_level_with_spin_orbit_per_eV_per_atom": 0.71, "dimensions_of_bonding": 3, "is_polar": true, "nearest_neighbours_Å": {"Hf–Pd": 2.78, "Hf–Zn": 2.85, "Zr–Zn": 2.89}, "neighbours": {"Hf": "4 Pd at 2.78 Å, 4 Zn at 2.85 Å, 2 Zr at 3.22 and 3.26 Å and 4 Hf at 3.36 Å", "Zr": "4 Zn at 2.89 Å, 4 Pd at 2.99 Å, 2 Hf at 3.22 and 3.26 Å and 4 Zr at 3.36 Å", "Pd": "4 Hf at 2.78 Å, 4 Zr at 2.99 Å, 2 Zn at 3.02 and 3.46 Å and 4 Pd at 3.36 Å", "Zn": "4 Hf at 2.85 Å, 4 Zr at 2.89 Å, 2 Pd at 3.02 and 3.46 Å and 4 Zn at 3.36 Å"}, "lowest_mixture_of_other_formulas": [{"formula": "Hf2Pd", "space_group": "I4/mmm", "share_of_atoms": 0.375, "formation_energy_eV_per_atom": -0.514, "structure_is_from": "the Materials Project"}, {"formula": "ZrZn2", "space_group": "Fd-3m", "share_of_atoms": 0.375, "formation_energy_eV_per_atom": -0.374, "structure_is_from": "the Materials Project"}, {"formula": "ZrPd", "space_group": "Cmcm", "share_of_atoms": 0.25, "formation_energy_eV_per_atom": -0.68, "structure_is_from": "the Materials Project"}], "energy_above_that_mixture_meV_per_atom": 73}, "notes_on_the_results": {"notes": ["The formation energy is relative to hcp Hf, ω-Zr (lower in r²SCAN than its usual form), fcc Pd (ferromagnetic in r²SCAN, unlike the real metal; the moments lower that metal by about 10 meV per Pd atom) and hcp Zn.", "The magnetic order is undecided, since the lowest states are too close to rank with confidence. DFT often gives a metal weak moments that the real one lacks, so this one's may not be real.", "In its magnetic order, a distortion strains the crystal by up to 0.3%, which is averaged out in the structure that is given."]}, "run_times": {"relaxation_and_ground_state": ["The learned potential PET-MAD, first guess at the structure, which DFT may not use (4 atoms): 17 s on 4 vCPUs (AMD EPYC).", "r²SCAN single point, 15 runs: from 6 s (4 atoms, 432 k-points, light settings) to 61 s (8 atoms, 216 k-points, spin-polarised, light settings) on 4 vCPUs (AMD EPYC), summing to 5.4 min.", "r²SCAN single point, 2 runs (spin-polarised): 47 s (16 atoms, 128 k-points, light settings) and 57 s (8 atoms, 1,600 k-points) on 16 vCPUs (AMD EPYC).", "r²SCAN relaxation, 2 runs (4 atoms, 512 k-points, spin-polarised, 10 steps): 53 to 59 s each on 4 vCPUs (AMD EPYC).", "r²SCAN relaxation, 5 runs: from 20 s (4 atoms, 2,744 k-points, 7 steps) to 1.7 min (8 atoms, 1,600 k-points, spin-polarised, 5 steps) on 16 vCPUs (AMD EPYC), summing to 4.1 min.", "r²SCAN single point with band energies (8 atoms, 1,600 k-points, bands at 256 k-points, spin-polarised): 93 s on 16 vCPUs (AMD EPYC).", "r²SCAN single point with density of states (8 atoms, 150 k-points, 1,200-point k-mesh for the density of states, spin-polarised): 26 s on 16 vCPUs (AMD EPYC).", "r²SCAN+SOC single point with density of states (8 atoms, 150 k-points, 1,200-point k-mesh for the density of states): 57 s on 16 vCPUs (AMD EPYC).", "Together these used 2.8 vCPU-hours."]}}